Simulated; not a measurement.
{"formula": "Pb3(B3O7)(NO3)", "space_group": "Pnma", "property": "relaxed structure and ground state", "method": {"name": "PBE", "program": "dft", "in_general": "The crystal is relaxed with density functional theory in a plane-wave PAW code, using PBE, a GGA functional, with spin. DFT starts from a learned potential's guess (PET-MAD or PET-OMat) where that lies near the starting structure, and from the starting structure too where the guess goes far. A few collinear magnetic orders are tried wherever a moment survives, and the relaxation keeps the starting symmetry unless such an order lowers it. All this is at 0 K, for perfectly ordered crystals, without zero-point energy, spin–orbit coupling, a Hubbard U or long-range dispersion forces.", "caveats": ["Spin–orbit coupling, which is left out, may narrow this gap. In our tests on 186 insulators with lead, pooled over methods from PBE and r²SCAN to hybrids and G₀W₀, it took 0.3 eV off the gap in the median, and up to 1.4."]}, "structure": {"cell": {"a": 10.685, "b": 8.216, "c": 11.294}, "sites": [["Pb", "4c", 0.2296, 0.25, 0.0444], ["Pb", "8d", 0.0751, 0.5259, 0.7698], ["B", "4c", 0.162, 0.25, 0.3091], ["B", "8d", 0.1293, 0.1014, 0.5004], ["N", "4c", 0.3984, 0.25, 0.5875], ["O", "4c", 0.0578, 0.25, 0.2215], ["O", "4c", 0.1111, 0.25, 0.5595], ["O", "4c", 0.2824, 0.25, 0.2426], ["O", "4c", 0.3941, 0.25, 0.6994], ["O", "8d", 0.097, 0.6163, 0.0319], ["O", "8d", 0.1253, 0.5392, 0.5657], ["O", "8d", 0.155, 0.0991, 0.3811]], "relaxed_in": "PBE", "starting_structure": "a measured one from the Crystallography Open Database", "before_relaxation": {"space_group": "Pnma", "cell": {"a": 10.348, "b": 7.891, "c": 11.212}, "sites": [["Pb", "4c", 0.2237, 0.25, 0.0362], ["Pb", "8d", 0.0867, 0.5191, 0.7647], ["B", "4c", 0.1539, 0.25, 0.3043], ["B", "8d", 0.1232, 0.0974, 0.4963], ["N", "4c", 0.3838, 0.25, 0.5942], ["O", "4c", 0.0437, 0.25, 0.2223], ["O", "4c", 0.1002, 0.25, 0.5538], ["O", "4c", 0.2734, 0.25, 0.2332], ["O", "4c", 0.3616, 0.25, 0.7012], ["O", "8d", 0.1024, 0.6151, 0.0377], ["O", "8d", 0.1209, 0.5484, 0.561], ["O", "8d", 0.1527, 0.0952, 0.3767]]}}, "values": {"volume_Å3_per_atom": 14.58, "density_g_per_cm3": 5.55, "formation_energy_eV_per_atom": -1.606, "band_gap_eV": 3.1, "least_direct_gap_eV": 3.14, "magnetic_order": "none"}, "measured": ["Measured at an unlisted temperature: a = 10.348 Å, b = 7.891 Å and c = 11.212 Å (Song et al., Inorganic Chemistry, 2013; COD 4335616). The relaxed volume is 8.3% larger. In the measured cell, the relaxed fractional coordinates put the farthest atom 0.34 Å from its measured place."], "notes_on_the_results": {"notes": ["Relaxed Pb₃(B₃O₇)(NO₃): space group Pnma, 68 atoms in the primitive cell, 14.58 Å³ per atom, 5.55 g/cm³", "Neighbours: Pb1 has 4 O (1 at 2.31, 2 at 2.34 and 1 at 2.71 Å) [PbO₄, all to one side, with angles of 57, 75, 96 and 112°]. Pb2 has 7 O (3 at 2.33 to 2.41 and 4 at 3.00 to 3.12 Å) [distorted PbO₃ trigonal pyramid; 1 more O at 3.20 Å]. B1 has 4 O (2 at 1.48 and 2 at 1.49 Å). B2 has 3 O (1 at 1.37, 1 at 1.38 and 1 at 1.40 Å). N has 3 O (1 at 1.26 and 2 at 1.27 Å). O1 has 1 B at 1.49 Å and 3 Pb (2 at 2.33 and 1 at 2.71 Å). O2 and O7 have 2 B at 1.38 to 1.48 Å (121 to 122° apart). O3 has 1 B at 1.49 Å and 3 Pb (1 at 2.31 and 2 at 2.41 Å). O4 has 1 N at 1.26 Å and 2 Pb at 3.00 Å. O5 has 1 N at 1.27 Å. O6 has 1 B at 1.37 Å and 2 Pb at 2.34 and 2.37 Å. The shortest Pb–B distance is 3.08 Å, Pb–N 3.36 Å and Pb–Pb 3.68 Å.", "Formation energy: −1.606 eV per atom, from fcc Pb (space group Fm-3m), α-rhombohedral B (space group R-3m), N₂ molecules and O₂ molecules.", "Magnetism: no moments survive from a start with parallel spins.", "Band gap (PBE): 3.10 eV, indirect, from Γ to the zone-boundary point k = (0.5, 0, 0.5). The least direct gap is 3.14 eV, at a point near k = (0.33, 0, 0.33). Spin–orbit coupling, which is left out, may narrow this gap. In our tests on 186 insulators with lead, pooled over methods from PBE and r²SCAN to hybrids and G₀W₀, it took 0.3 eV off the gap in the median, and up to 1.4. Here k is in the reciprocal axes of the conventional cell."]}, "run_times": {"this_calculation": ["The learned potential PET-MAD, first guess at the structure, which DFT may not use (68 atoms): 22 s on 4 vCPUs (Intel Xeon).", "PBE single point (68 atoms, 12 k-points, spin-polarised): 33 s on 16 vCPUs (AMD EPYC).", "PBE relaxation, 2 runs (68 atoms): 22 s (54 k-points, 2 steps) and 39 s (12 k-points, 14 steps) on 16 vCPUs (AMD EPYC).", "PBE single point with band energies, 2 runs (68 atoms, 12 k-points): 18 s (bands at 26 k-points) and 28 s (bands at 48 k-points) on 16 vCPUs (AMD EPYC).", "Together these used 39 vCPU-minutes."]}}